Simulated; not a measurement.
{"formula": "ThPt3Si", "space_group": "I4mm", "property": "orbital make-up of the electronic states", "method": {"name": "r²SCAN, with Löwdin's projections of the states", "program": "our DFT code", "known_error": "In our tests on 61 crystals, our DFT code and VASP agreed within 0.05 eV on a centre and 1 point on a share nine times in ten, but another choice of orbitals often changes a share by 10 to 60% of itself, and typically moves a centre by 0.1 eV, or by 0.3 for an early metal's d and 0.7 for a metal's p."}, "notes": ["Our DFT code projects the states on free atoms' orbitals, made orthogonal by Löwdin's method, and our own script averages over energy, so counts and shares are approximate.", "A shell's centre is the mean energy of the middle 80% of its filled states, over all its element's atoms, and its marks are the means around their 10% and 90% points. Its count includes its share of the bonds, so a formally empty shell has one too.", "Energies are from the Fermi level, and states are counted down to −12 eV, or −17 for Th 6d and Si 3p. A shell may have gaps between its marks, so its centre is a mean and needn't be a level. Weight in a distant band can pull a mark far out, and the centre too.", "Densities of states are of both spins, and are converged to about 5%, except beside narrow peaks and in dips. Those at the Fermi level are averaged over about 0.1 eV, so beside a steep edge they take in its tail.", "The rest of the states lies in shells that aren't named, such as most elements' outer s, or in no orbital, as between the atoms. Most metals' empty p shells aren't projected on, so their neighbours' counts and shares take in part of that weight.", "The d shell of Th is wide enough to take in part of the neighbours' states, so its weight in the filled states and at the Fermi level can be too high.", "The f shell of Th is empty in the free atom, so its count is mixed in from other states, and its weight in the filled states and at the Fermi level depends much on the projection.", "These states are calculated without spin–orbit coupling, which would split Pt 5d, Th 5f and Th 6d."], "structure": {"cell": {"a": 4.072, "c": 11.073}, "sites": [["Th", "2a", 0, 0, 0], ["Pt", "2a", 0, 0, 0.4228], ["Pt", "4b", 0, 0.5, 0.2465], ["Si", "2a", 0, 0, 0.6331]], "relaxed_in": "r²SCAN", "starting_structure": "a calculated one from the Alexandria database"}, "values": {"filled_shells": {"Th 6d": {"electrons_per_atom": 2.7, "centre_eV": -3.5, "lower_mark_eV": -7.3, "upper_mark_eV": -0.5}, "Th 5f": {"electrons_per_atom": 0.6, "centre_eV": -2.53, "lower_mark_eV": -5.5, "upper_mark_eV": -0.3}, "Pt 5d": {"electrons_per_atom": 8.9, "centre_eV": -4.07, "lower_mark_eV": -6.1, "upper_mark_eV": -2.1}, "Si 3p": {"electrons_per_atom": 2.7, "centre_eV": -4.76, "lower_mark_eV": -7.1, "upper_mark_eV": -0.9}}, "states_at_the_fermi_level_per_eV_per_atom": 0.36, "mean_states_per_eV_per_atom_in_ranges_from_the_fermi_level": {"−1.5 to 0 eV": 0.4, "−0.3 to 0 eV": 0.39, "0 to 0.3 eV": 0.35, "0 to 1.5 eV": 0.59}, "shares_at_the_fermi_level_percent": {"Pt 5d": 30, "Th 6d": 21, "Si 3p": 17, "Th 5f": 11, "the rest": 21}, "states_at_the_fermi_level_per_eV_per_atom_of_its_element": {"Th 6d": 0.38, "Th 5f": 0.19, "Pt 5d": 0.18, "Si 3p": 0.31}}, "ground_state": {"method": "r²SCAN", "program": "our DFT code", "energy_above_hull_meV_per_atom": 0, "magnetic_order": "none"}, "notes_on_the_results": {"notes": ["Within 1.5 eV of the Fermi level the density of states, per eV and atom and averaged over about 0.1 eV, is highest (1.09) at +1.20 eV. It stays above half of that from +0.63 to +1.38 eV. Within 1.5 eV of the Fermi level it is lowest (0.21) at −1.00 eV."]}, "run_times": {"this_property": ["Our DFT code, r²SCAN single point with density of states (5 atoms, 9×9×9 k-mesh, 17×17×17 k-mesh for the density of states): 62 s on 4 vCPUs (Intel Xeon)."]}}